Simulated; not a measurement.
{"material": "amorphous SiO₂/largely crystalline HfO₂ with an oxide layer of 50% Ag and 50% Y, at 10.9×10¹⁴ cations/cm²", "family": "thinner and thicker dipole layers between amorphous silica and largely crystalline hafnia", "design": {"dopant": "Ag", "codopant": "Y", "share": 50, "cations": 12}, "added_cations_1e14_per_cm2": {"Ag": 5.44, "Y": 5.44}, "method": "Learned potentials made this structure. NEP89 quenched the two films, and PET-MAD relaxed them, and then, with every mass set to 25 u, melted the middle of the stack at 5000 K, held it at 3200 K for 4.5 ps, cooled it to 1400 K in 9 ps and then to 100 K, and relaxed it. r²SCAN at 500 eV (PAW, Γ point, dipole correction) then relaxed it for up to 12 steps, towards 0.12 eV/Å. Atoms tagged 0 stayed where the potentials put them, and those tagged 2 moved as one body. The undoped stacks' and crystalline oxides' values were calculated beforehand in the DFT code, with the same PAW files. A threshold shift is the vacuum step of a blank, which is the same stack with a layer of HfO₂, less this stack's. The blank's layer has as many cations as this one. What HSE06 adds to the blank is taken from a blank with eight. No cell was tested for whether bonds still join the silica to the hafnia.", "check_against_measurements": "At this dose the method failed its check. With La, Al and Y, mean shifts from the blank were 0.37 V off, where predicting no shift gives 0.29, though the three came out in the measured order. From the stack with no layer, which wasn't the check's zero, they were 0.20 V off. The measured values were interpolated or scaled from other doses, and the other elements and quantities are unchecked at this one. No measured shift was compared for Ag. Measured with Y alone, in other stacks: −0.14 V for 0.1 nm of its oxide, and −0.22 V for 0.7 nm (Zheng et al., IEEE Transactions on Electron Devices, 2022).", "limits": "There is no silicon channel, gate metal or fixed charge, and the layer was put at the interface by hand. The potentials have no explicit long-range electrostatics. PET-MAD's energies favour large dipoles more than r²SCAN's do, so it probably exaggerates differences between layers. The slab's free faces can set its gap. The melt's height is fixed by an assumed volume for each oxide, which the added thickness mostly repeats.", "note": "This is one small glass. Its step scatters from glass to glass by 0.6 to 1.2 V, depending on the layer, so only the mean of many is a prediction. A state's shares are as the DFT code divides it among the atoms, and another division would give other shares.", "zero_of_the_shifts": "The blank only adds HfO₂ to HfO₂, which should shift nothing, yet its vacuum step lies 0.41 ± 0.05 V from that of the stack with no layer, for an unknown cause. So the zero of these shifts is unsure by about that much, and those from the blank were mostly more negative than the measured ones.", "threshold_shift_of_all_cells_V": {"mean": -1.019, "standard_error": 0.088, "cells": 117, "mean_from_the_stack_with_no_layer": -0.579}, "r2SCAN": {"vacuum_step_hafnia_less_silica_eV": -0.33, "slab_gap_eV": 2.074, "highest_filled_state_shares": {"O": 0.72, "Si": 0.04, "Hf": 0.0, "Ag": 0.25, "Y": 0.0}, "lowest_empty_state_shares": {"O": 0.4, "Si": 0.02, "Hf": 0.01, "Ag": 0.51, "Y": 0.06}, "threshold_shift_V": -1.544, "largest_force_left_eV_per_angstrom": 0.075, "dopants": {"Ag": {"effective_coordination_number": 2.75, "oxygen_bond_angstrom": 2.237, "share_of_its_oxygens_on_Si": 0.4, "share_of_its_oxygens_on_Hf": 0.6}, "Y": {"effective_coordination_number": 4.88, "oxygen_bond_angstrom": 2.249, "share_of_its_oxygens_on_Si": 0.21, "share_of_its_oxygens_on_Hf": 0.75}}, "Si_O_Si_bridges": 45, "oxygens_on_one_Si": 6, "O_O_bonds": 0}, "structure_from_the_learned_potentials": {"cell_angstrom": [10.5, 10.5, 30.0], "elements": "O O O O Si O O Si O Si O Si O O O O O Si Si O O Si Si Si O Si O O O Si O O O Si Si O O O Si O Si O O Si O Si O O Si O O O O O Si O O O O O O Si O Si Si O O O Si O O Si O O Hf O O O O O Hf O Hf Hf O O O Hf Hf O Hf Hf O O Hf Hf O O O O O O O O O Hf O O Hf Hf O O O O O O O Hf O O O Hf Hf Hf O Hf Hf O O O Hf O O O Hf O O O Hf O Hf O Hf O O O O Ag Y O Ag Y Ag O O O O O O Y Y Y Ag Y O O Ag Ag", "tags": "111010101100111010101010011111110101000001110000000000011001110011110001112212122212112122222111111122121221212212112121112111222212211221112122111111111111111111111111", "positions_angstrom": [[2.46, 5.806, 11.722], [7.728, 8.358, 9.781], [1.643, 2.498, 12.639], [5.884, 2.443, 5.67], [0.588, 1.762, 11.661], [0.564, 1.267, 5.586], [9.64, 2.279, 12.205], [8.22, 1.629, 8.471], [8.69, 6.028, 9.639], [3.833, 5.344, 10.766], [4.979, 0.571, 7.436], [3.121, 4.092, 7.853], [6.654, 9.546, 11.952], [0.431, 9.312, 9.866], [1.006, 8.002, 12.081], [8.508, 2.124, 5.431], [9.161, 9.219, 11.838], [9.2, 8.319, 6.048], [1.439, 8.273, 9.142], [8.0, 7.351, 5.442], [5.76, 0.76, 10.152], [5.835, 0.018, 8.689], [7.789, 8.522, 11.384], [1.862, 1.843, 8.948], [3.276, 1.653, 5.802], [4.327, 7.845, 9.212], [8.363, 2.106, 9.977], [3.298, 4.856, 9.308], [10.215, 5.721, 11.766], [1.057, 6.536, 11.335], [7.019, 1.904, 12.178], [1.043, 6.802, 9.737], [7.012, 6.582, 7.719], [8.664, 5.733, 11.236], [3.934, 6.487, 6.34], [2.948, 8.607, 9.67], [9.583, 1.3, 7.667], [5.411, 6.386, 5.646], [4.66, 1.943, 6.62], [0.157, 7.94, 5.398], [6.974, 6.236, 6.118], [0.79, 0.178, 12.072], [3.133, 1.755, 9.869], [8.278, 2.671, 11.464], [1.915, 0.639, 7.856], [9.534, 1.0, 6.064], [1.792, 3.168, 7.985], [2.84, 7.321, 5.481], [8.152, 7.243, 8.679], [7.395, 0.229, 8.282], [2.162, 9.77, 5.595], [4.149, 7.168, 7.782], [7.429, 4.682, 5.799], [3.195, 5.057, 6.565], [1.643, 8.293, 5.978], [4.843, 0.882, 12.724], [4.638, 6.762, 10.384], [9.048, 9.944, 5.797], [7.467, 2.858, 7.712], [7.805, 6.965, 11.976], [4.65, 4.417, 11.749], [6.072, 0.593, 11.728], [4.41, 3.12, 7.71], [1.981, 0.748, 6.211], [1.826, 2.434, 14.265], [0.598, 1.938, 10.054], [5.414, 8.998, 8.996], [0.695, 3.258, 15.132], [7.337, 3.072, 6.104], [9.196, 7.953, 7.651], [1.437, 8.235, 7.575], [0.218, 9.307, 11.483], [8.231, 3.936, 16.369], [0.513, 8.416, 20.962], [2.228, 0.39, 24.174], [0.475, 6.788, 24.598], [5.623, 8.324, 18.875], [2.231, 9.636, 22.589], [7.808, 5.58, 19.774], [5.728, 9.644, 22.586], [9.227, 0.391, 24.172], [5.728, 7.117, 22.787], [9.248, 9.292, 20.401], [5.728, 0.394, 24.17], [6.456, 6.263, 17.199], [6.234, 2.816, 18.361], [5.728, 1.867, 22.78], [5.8, 9.598, 20.463], [7.479, 8.23, 23.07], [7.478, 4.348, 24.543], [5.728, 5.643, 24.174], [0.479, 2.976, 23.072], [3.979, 4.347, 24.546], [0.518, 3.132, 21.006], [8.833, 9.485, 16.399], [0.824, 1.965, 19.365], [6.771, 9.133, 16.088], [0.369, 5.535, 20.138], [5.857, 5.017, 14.782], [9.385, 2.861, 18.95], [0.478, 4.346, 24.543], [9.228, 7.112, 22.777], [5.441, 0.719, 19.331], [7.481, 6.79, 24.596], [2.611, 6.09, 16.334], [7.479, 2.98, 23.069], [2.228, 7.109, 22.783], [0.092, 0.192, 19.919], [3.977, 8.228, 23.073], [9.266, 4.38, 20.456], [7.478, 9.598, 24.544], [0.476, 9.596, 24.54], [2.592, 1.054, 19.904], [2.228, 1.859, 22.782], [8.838, 7.556, 15.492], [3.942, 8.864, 20.934], [3.976, 6.789, 24.602], [7.624, 1.792, 19.354], [9.229, 1.862, 22.782], [8.795, 8.482, 18.528], [3.895, 3.356, 20.846], [2.186, 4.811, 20.487], [3.977, 2.98, 23.071], [6.225, 4.045, 16.576], [2.405, 9.095, 18.485], [2.116, 9.647, 20.383], [2.228, 5.64, 24.175], [5.727, 4.395, 22.588], [3.977, 1.539, 24.598], [3.979, 9.598, 24.547], [4.207, 2.482, 19.025], [7.477, 1.541, 24.595], [9.226, 9.64, 22.586], [0.872, 1.6, 17.387], [7.293, 7.194, 18.805], [9.229, 4.389, 22.585], [0.478, 1.537, 24.601], [3.368, 6.159, 19.679], [2.152, 0.008, 16.741], [8.027, 0.682, 17.621], [9.228, 5.642, 24.169], [7.665, 3.045, 20.953], [0.479, 8.226, 23.069], [2.23, 4.388, 22.59], [5.884, 2.32, 15.544], [3.194, 3.31, 14.556], [8.021, 4.282, 11.571], [9.601, 5.488, 15.633], [5.181, 3.25, 13.552], [2.01, 0.942, 14.877], [3.2, 0.059, 11.219], [5.701, 0.479, 16.828], [1.021, 7.474, 16.229], [2.15, 3.543, 18.868], [3.85, 9.39, 16.259], [9.002, 0.439, 15.16], [0.408, 9.46, 16.551], [7.699, 0.161, 20.508], [7.411, 8.192, 20.848], [2.46, 3.916, 16.695], [3.722, 7.424, 17.947], [6.787, 7.133, 15.24], [5.465, 5.295, 20.47], [9.468, 2.156, 16.29], [4.375, 4.115, 17.583], [3.602, 1.446, 17.346], [2.673, 5.825, 14.097], [4.147, 10.123, 14.291]]}, "structure_after_r2SCAN": {"cell_angstrom": [10.5, 10.5, 30.0], "elements": "O O O O Si O O Si O Si O Si O O O O O Si Si O O Si Si Si O Si O O O Si O O O Si Si O O O Si O Si O O Si O Si O O Si O O O O O Si O O O O O O Si O Si Si O O O Si O O Si O O Hf O O O O O Hf O Hf Hf O O O Hf Hf O Hf Hf O O Hf Hf O O O O O O O O O Hf O O Hf Hf O O O O O O O Hf O O O Hf Hf Hf O Hf Hf O O O Hf O O O Hf O O O Hf O Hf O Hf O O O O Ag Y O Ag Y Ag O O O O O O Y Y Y Ag Y O O Ag Ag", "tags": "111010101100111010101010011111110101000001110000000000011001110011110001112212122212112122222111111122121221212212112121112111222212211221112122111111111111111111111111", "positions_angstrom": [[2.507, 5.832, 11.65], [7.735, 8.358, 9.774], [1.752, 2.538, 12.446], [5.884, 2.443, 5.67], [0.624, 1.773, 11.604], [0.564, 1.267, 5.586], [9.704, 2.323, 12.178], [8.22, 1.629, 8.471], [8.694, 6.03, 9.638], [3.864, 5.373, 10.698], [4.979, 0.571, 7.436], [3.121, 4.092, 7.853], [6.673, 9.529, 11.921], [0.424, 9.314, 9.853], [1.043, 8.01, 12.054], [8.508, 2.124, 5.431], [9.183, 9.205, 11.824], [9.2, 8.319, 6.048], [1.44, 8.282, 9.14], [8.0, 7.351, 5.442], [5.771, 0.767, 10.137], [5.835, 0.018, 8.689], [7.815, 8.513, 11.371], [1.862, 1.843, 8.948], [3.276, 1.653, 5.802], [4.324, 7.869, 9.197], [8.39, 2.114, 9.965], [3.288, 4.897, 9.263], [10.24, 5.73, 11.743], [1.081, 6.543, 11.313], [7.087, 1.867, 12.143], [1.046, 6.807, 9.715], [7.012, 6.582, 7.719], [8.686, 5.729, 11.234], [3.934, 6.487, 6.34], [2.95, 8.63, 9.659], [9.583, 1.3, 7.667], [5.411, 6.386, 5.646], [4.66, 1.943, 6.62], [0.157, 7.94, 5.398], [6.974, 6.236, 6.118], [0.81, 0.195, 12.03], [3.13, 1.739, 9.868], [8.33, 2.673, 11.452], [1.915, 0.639, 7.856], [9.534, 1.0, 6.064], [1.792, 3.168, 7.985], [2.84, 7.321, 5.481], [8.152, 7.243, 8.679], [7.395, 0.229, 8.282], [2.162, 9.77, 5.595], [4.149, 7.168, 7.782], [7.429, 4.682, 5.799], [3.195, 5.057, 6.565], [1.643, 8.293, 5.978], [4.887, 0.874, 12.67], [4.664, 6.796, 10.358], [9.048, 9.944, 5.797], [7.467, 2.858, 7.712], [7.814, 6.958, 11.979], [4.725, 4.438, 11.611], [6.118, 0.578, 11.7], [4.41, 3.12, 7.71], [1.981, 0.748, 6.211], [2.04, 2.413, 14.055], [0.578, 1.917, 9.997], [5.426, 9.0, 8.976], [0.927, 3.205, 14.951], [7.337, 3.072, 6.104], [9.196, 7.953, 7.651], [1.437, 8.235, 7.575], [0.238, 9.313, 11.476], [8.419, 3.944, 16.108], [0.704, 8.375, 20.536], [2.425, 0.372, 23.739], [0.673, 6.771, 24.163], [5.883, 8.412, 18.401], [2.428, 9.619, 22.155], [8.01, 5.56, 19.344], [5.926, 9.626, 22.151], [9.424, 0.374, 23.737], [5.926, 7.1, 22.352], [9.456, 9.268, 19.983], [5.925, 0.376, 23.736], [6.645, 6.3, 16.8], [6.411, 2.879, 18.037], [5.925, 1.85, 22.346], [6.008, 9.604, 20.039], [7.676, 8.213, 22.635], [7.676, 4.331, 24.108], [5.925, 5.626, 23.74], [0.677, 2.959, 22.637], [4.176, 4.33, 24.112], [0.712, 3.128, 20.581], [9.001, 9.529, 15.951], [1.015, 1.923, 18.968], [6.934, 9.186, 15.559], [0.567, 5.494, 19.63], [5.994, 5.046, 14.469], [9.582, 2.822, 18.52], [0.675, 4.329, 24.108], [9.426, 7.094, 22.342], [5.664, 0.735, 18.927], [7.678, 6.773, 24.162], [2.949, 6.236, 15.989], [7.676, 2.963, 22.634], [2.425, 7.092, 22.349], [0.289, 0.179, 19.59], [4.174, 8.211, 22.639], [9.471, 4.352, 20.016], [7.676, 9.581, 24.11], [0.674, 9.578, 24.106], [2.788, 1.033, 19.504], [2.425, 1.842, 22.347], [8.991, 7.629, 15.012], [4.14, 8.835, 20.467], [4.173, 6.772, 24.167], [7.793, 1.778, 18.951], [9.426, 1.845, 22.347], [9.002, 8.478, 18.09], [4.069, 3.328, 20.412], [2.375, 4.773, 20.061], [4.175, 2.962, 22.637], [6.402, 4.096, 16.287], [2.516, 9.072, 18.101], [2.294, 9.641, 19.994], [2.425, 5.622, 23.74], [5.925, 4.378, 22.153], [4.175, 1.522, 24.163], [4.177, 9.58, 24.112], [4.365, 2.449, 18.592], [7.674, 1.523, 24.16], [9.423, 9.622, 22.152], [1.0, 1.41, 17.046], [7.515, 7.204, 18.413], [9.426, 4.372, 22.151], [0.675, 1.52, 24.166], [3.576, 6.096, 19.257], [2.303, -0.072, 16.387], [8.186, 0.664, 17.207], [9.425, 5.625, 23.734], [7.879, 3.024, 20.53], [0.676, 8.208, 22.634], [2.428, 4.371, 22.156], [6.118, 2.354, 15.257], [3.372, 3.331, 14.325], [8.041, 4.278, 11.57], [9.466, 5.671, 15.621], [5.326, 3.239, 13.36], [2.259, 0.886, 14.527], [3.216, 0.066, 11.265], [5.872, 0.442, 16.43], [1.219, 7.428, 15.695], [2.316, 3.498, 18.426], [4.018, 9.245, 15.944], [9.212, 0.498, 14.749], [0.571, 9.396, 16.053], [7.899, 0.133, 20.084], [7.605, 8.165, 20.411], [2.599, 4.137, 16.332], [3.959, 7.513, 17.604], [6.921, 7.162, 14.796], [5.685, 5.259, 19.997], [9.65, 2.167, 15.975], [4.529, 4.085, 17.178], [3.813, 1.318, 16.969], [3.195, 6.077, 13.832], [4.12, 9.738, 13.89]]}, "run_times": ["melt and quench of 2 cells with the learned potential PET-MAD, 64 runs (168 atoms): 2,908 to 5,626 s each on 4 vCPUs (AMD EPYC, Intel Xeon).", "r²SCAN relaxation, 120 runs (168 atoms): 112 to 866 s each on 16 vCPUs (AMD EPYC, Intel Xeon).", "HSE06 single point, 4 runs (168 atoms): 666 to 1,757 s each on 16 vCPUs (AMD EPYC, Intel Xeon)."]}